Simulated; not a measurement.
{"formula": "CaBiGa2O6", "space_group": "R3", "property": "magnetic ground state among collinear orders", "method": {"name": "r²SCAN", "program": "dft", "known_error": "On insulators without a U in our tests, it told rightly whether a magnet has a net moment or is an antiferromagnet in 124 of 135, missed measured ordered moments by 0.4 μB on average, and gave an order to 9 of 22 that really have none. Its competing phases and elements may have used any of our builds. Put on one zero, their energies agreed within 0.13 meV per atom in nine of ten, but about one magnetic run in fifty ended in another state."}, "notes": ["The moments are spins alone, and a site's is that within a sphere whose radius is about 0.4 of its atom's shortest bond.", "A label such as O1 counts that element's sites, in the structure's order.", "The values with spin–orbit coupling rest on a further run, with no atom moved and the spins started along c. All the others leave it out."], "caution": "Some of these results are doubtful; see the notes after them.", "values": {"magnetic_order": "antiferromagnetic", "kind_of_order_is_decided_in_this_method": true, "net_moment_μB_per_formula_unit": 0.0, "site_moments_μB": {"Bi": [0.1, -0.1], "O1": [0.19, -0.19], "O2": [0.04, -0.04]}, "with_spin_orbit": {"sizes_of_spin_moments_μB": {"O": {"from": 0.04, "to": 0.19}}}, "without_it_on_the_same_k_points": {"sizes_of_spin_moments_μB": {"O": {"from": 0.04, "to": 0.19}}}, "list_of_orders": [{"order": "the ground state's order (spins opposed in none of the O1–O1 pairs at 2.79 Å and all at 4.59 Å)", "energy_meV_per_magnetic_atom": -4.0}, {"order": "spins opposed in 2/3 of the O1–O1 pairs at 2.79 Å and 2/3 at 4.59 Å", "energy_meV_per_magnetic_atom": -1.7}, {"order": "spins opposed in 2/3 of the O1–O1 pairs at 2.79 Å and 1/3 at 4.59 Å", "energy_meV_per_magnetic_atom": -0.2}, {"order": "parallel spins", "energy_meV_per_magnetic_atom": 0}]}, "structure": {"cell": {"a": 5.423, "c": 13.622}, "sites": [["Ca", "3a", 0, 0, 0], ["Bi", "3a", 0, 0, 0.4869], ["Ga", "3a", 0, 0, 0.2669], ["Ga", "3a", 0, 0, 0.7661], ["O", "9b", 0.0076, 0.4095, 0.5276], ["O", "9b", 0.019, 0.5914, 0.0328]], "relaxed_in": "r²SCAN", "starting_structure": "a calculated one from the Alexandria database"}, "ground_state": {"method": "r²SCAN", "program": "dft", "energy_above_hull_meV_per_atom": 77}, "notes_on_the_results": {"notes": ["By their coarse meshes of k-points, the list's energies can be several meV off.", "Spins are parallel out to 3.81 Å, and opposed in all of the Bi–O1 pairs at 4.33 Å and in all of the O1–O1 pairs at 4.59 Å. The spins form alternating (001) layers, 4.5 Å apart.", "This is the lowest state found from seven collinear starts. The list's distances and energies, per magnetic atom, are from rougher runs with fewer k-points, on the structure relaxed from parallel spins. With the full k-points, and relaxed only where that promised a gain, this state lies 4.1 meV per magnetic atom below parallel spins. Relaxing this order promised next to no gain, so its structure is the one to which the parallel start relaxed. The list leaves out the state without moments, which lies at +23. In the list, the state at 0 is a metal. The atoms that count as magnetic here are all of the Bi and half of the O.", "In r²SCAN, a gap as narrow as this crystal's is often half the real one, or less.", "By the formula's charges, its Bi has a partly filled s shell, so in the real crystal those ions may split into two valences, and have no moments. In our tests the lowest forms of BaBiO₃, SrBiO₃ and BiO₂ had two Bi sites and no moments."]}}